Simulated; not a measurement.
{"formula": "HgBeS2", "space_group": "Pna2_1", "property": "point defect", "of": {"defect": "S on Hg's site"}, "method": {"name": "DD-RSH-CAM supercell at one k-point, with the atoms held where r²SCAN left them after a search in PBEsol, and corrected for its size", "program": "VASP 6.6.1, with our DFT code for the band gap and the permittivities, and pydefect 0.10.1 for the correction"}, "notes": ["Charges from +4 to −2 were calculated, in a supercell of 64 atoms whose images lie 11.8 Å apart. There, at one mean-value k-point, away from Γ, VASP relaxed 27 defect structures with PBEsol, and then, with r²SCAN, the best at each charge that the defect held. A relaxation stops, often at its first step in the second functional, once it is predicted to gain under 4 meV more in the first or 8 meV in the second, and that gain is counted. One that runs out of steps may have up to 50 meV left. The size correction (after Kumagai and Oba) uses a static permittivity of 12.7 to 13.5 by axis.", "Only the nearest neighbours are listed, so longer bonds may be left out.", "The remaining notes are on the crystal's structure and ground state.", "The gap in r²SCAN is typically 20 to 30% too narrow, by our tests."], "caution": "Some of these results are doubtful; see the notes after them.", "values": {"host_band_gap_eV": 2.95, "stable_charges": [2, 1, 0, -2], "further_charges_may_be_stable": true, "transition_levels": [{"charges": "+2/+1", "above_valence_band_eV": 0.3, "below_conduction_band_eV": 2.65}, {"charges": "+1/0", "above_valence_band_eV": 0.88, "below_conduction_band_eV": 2.06}, {"charges": "0/-2", "above_valence_band_eV": 1.96, "below_conduction_band_eV": 0.98}]}, "structure": {"cell": {"a": 6.446, "b": 7.65, "c": 6.249}, "sites": [["Hg", "4a", 0.0867, 0.1249, 0], ["Be", "4a", 0.0701, 0.6254, 0.0065], ["S", "4a", 0.0507, 0.5936, 0.6683], ["S", "4a", 0.1122, 0.1553, 0.5956]], "relaxed_in": "r²SCAN", "starting_structure": "a calculated one from the Alexandria database"}, "ground_state": {"method": "r²SCAN", "program": "our DFT code", "energy_above_hull_meV_per_atom": 44, "magnetic_order": "none"}, "notes_on_the_results": {"notes": ["VASP then ran DD-RSH-CAM on five of the defect's structures and on the perfect cell, with the atoms held. Those are the states that were stable in r²SCAN or might become so, and the hybrid hasn't tested any other charge. The valence-band top is the perfect cell's highest level, moved by r²SCAN's step from its k-point to the true top, and the gap of 2.9 eV is DD-RSH-CAM's by our DFT code. These values leave out spin–orbit coupling, which hardly changes the ground state's gap. DD-RSH-CAM's share of exact exchange falls from 100% at short range to 15% at long range, which is the inverse of the crystal's electronic permittivity, and is half way between at 0.4 Å.", "As the Fermi level rises through the gap, the defect's charge goes from +2 to +1, then 0, then −2. (+2/+1) lies 0.30 eV above the valence-band top and 2.65 eV below the conduction-band bottom. (+1/0) lies 0.88 eV above the valence-band top and 2.06 eV below the conduction-band bottom. (0/−2) lies 1.96 eV above the valence-band top and 0.98 eV below the conduction-band bottom. It takes more than one electron at once, but there the charge −1 lies 0.01 eV higher, so near that a negative U isn't shown.", "Counting from the valence-band top, the study from r²SCAN's energies, in HSE06's gap of 2.6 eV, has (+2/+1) at 0.26 eV; (+1/0) at 0.80 eV; (0/−1) at 1.57 eV; (−1/−2) at 1.73 eV. That puts (+2/+1) 2.31 eV, (+1/0) 1.77 eV, (0/−1) 1.01 eV and (−1/−2) 0.85 eV below HSE06's conduction-band bottom.", "At a charge of +2, it has 3 S at 1.98 to 2.75 Å, where Hg had 4 S at 2.54 to 2.57 Å (of which 1 S is now 2.77 Å away), and lies 0.3 Å off the site. At a charge of +1, with one unpaired electron and 76% of the atoms' spin on two S, it has 2 S at 2.09 to 2.12 Å, where Hg had 4 S at 2.54 to 2.57 Å (of which 2 S are now 2.99 Å away), and lies 0.5 Å off the site. At a charge of 0, it has 2 S at 2.09 to 2.12 Å, where Hg had 4 S at 2.54 to 2.57 Å (of which 2 S are now 2.95 to 3.23 Å away), and lies 0.7 Å off the site. At a charge of −2, it has 2 S at 2.13 to 2.62 Å, where Hg had 4 S at 2.54 to 2.57 Å (of which 2 S are now 3.35 to 3.58 Å away), and lies 1.2 Å off the site, and one Hg atom has moved 1.1 Å towards the defect's site.", "That near the valence-band top, and at so high a charge, (+2/+1) may not lie in the gap at all, given the error of the correction for the cell's size."], "on_the_method": {"known_error": "This sort of defect wasn't checked systematically, but donors' levels deeper than 0.1 eV were 0.4 eV from measured ones on average, and anion vacancies' 0.2 eV."}}, "run_times": {"this_property": ["Our DFT code, r²SCAN DFPT permittivity and Born charges with their ground state (16 atoms, 54 k-points, further k-points of its own for the field's response): 35 s on 16 vCPUs (AMD EPYC).", "Our DFT code, RPA@r²SCAN dielectric matrix at one q-point with its ground state (16 atoms, 2 k-points, 1,285 empty bands, 150 eV screening cutoff): 27 s on 16 vCPUs (AMD EPYC).", "Our DFT code, DD-RSH-CAM single point (16 atoms, 36 k-points): 72 s on 16 vCPUs (AMD EPYC).", "Our DFT code, r²SCAN single point (16 atoms, 36 k-points): 13 s on 4 vCPUs (AMD EPYC).", "Our DFT code, HSE06 single point (16 atoms, 36 k-points): 59 s on 16 vCPUs (AMD EPYC).", "Our DFT code, r²SCAN single point with band energies (16 atoms, 64 k-points, bands at 4 k-points): 16 s on 4 vCPUs (AMD EPYC).", "Our DFT code, r²SCAN DFPT Γ-point phonons, permittivity and Born charges with their ground state (16 atoms, 54 k-points, further k-points of its own for the field's response): 54 s on 16 vCPUs (AMD EPYC).", "pydefect, finite-size charge corrections, 29 runs: 2 to 3 s each on 4 vCPUs (AMD EPYC), summing to 60 s.", "Its runs, timed or not, include those on the perfect crystal, and the semilocal search for the defect's structures."]}}